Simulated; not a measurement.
{"formula": "LaCe(AsO4)2", "space_group": "I-4m2", "property": "band gap", "method": {"name": "HSE06, without phonons or spin–orbit coupling", "program": "dft", "known_error": "We have no test on such magnets, and in our tests on 44 magnetic insulators of 3d metals HSE06 missed the measured gap by 0.7 eV on average."}, "notes": ["Coordinates of k are in the reciprocal axes of the conventional cell.", "The remaining notes are on the crystal's structure and ground state.", "r²SCAN+U can choose the wrong magnetic order, or give one to a crystal that really has none."], "caution": "The crystal's structure or ground state is in some doubt; see the notes after the results.", "structure": {"cell": {"a": 7.373, "c": 6.551}, "sites": [["La", "2a", 0, 0, 0], ["Ce", "2c", 0, 0.5, 0.25], ["As", "2b", 0, 0, 0.5], ["As", "2d", 0, 0.5, 0.75], ["O", "8i", 0.1778, 0, 0.6634], ["O", "8i", 0.3234, 0, 0.0854]], "relaxed_in": "r²SCAN+U (U = 1 eV on Ce)", "starting_structure": "a calculated one from the Alexandria database"}, "values": {"band_gap_eV": 3.65, "gap_type": "direct", "valence_top_at": "Γ", "conduction_bottom_at": "Γ", "least_direct_gap_eV": 3.65, "sizes_of_the_largest_moments_within_atomic_spheres_μB": {"Ce": 0.95}}, "ground_state": {"method": "r²SCAN+U", "program": "dft", "energy_above_hull_meV_per_atom": 12, "band_gap_eV": 1.93, "magnetic_order": "ferromagnetic", "kind_of_order_is_decided_in_this_method": false}, "notes_on_the_results": {"notes": ["Both edges belong to the majority spin.", "The valence bands are as high at the zone-boundary point k = (1, 0, 0), to within 0.01 eV.", "The remaining notes are on the crystal's structure and ground state.", "The magnetic order is undecided, since the lowest states are too close to rank with confidence."]}, "run_times": {"this_property": ["HSE06 single point with band energies (12 atoms, 45 k-points, bands at 5 k-points, spin-polarised): 11 min on 16 vCPUs (Intel Xeon)."]}}